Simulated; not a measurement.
{"fragment": "Al(C2H5)2", "formula": "AlC4H10", "face": "IrAl(110)", "about": "Part of a network of reactions for the thermal atomic layer deposition of IrAl on itself. The slab was cut from the crystal at rev-vdW-DF2's lattice (a = 3.006 Å), and is 6.5 Å thick, with its lowest 50% of atoms held and Al and Ir outermost. In rev-vdW-DF2 it had the lowest surface energy, by only 1 to 3%, of 8 endings of 5 low-index faces that aren't polar, each in its smallest cell, at chemical potentials midway between those of the film's equilibria with its two neighbouring solids. In rev-vdW-DF2's tests of this slab with Cl, CO and an adatom, a finer k-mesh than the energies' moved an energy of adsorption by up to 0.04 eV (2.2%), a wider cell (where the site was the same) by 0.02 eV (1.0%), and more held layers by 0.08 eV (4.1%), where the percentages are of those energies' mean size.", "method": "Plane-wave PAW DFT. rev-vdW-DF2 made the structures and vibrations, from starts that learned potentials proposed, and r²SCAN+rVV10, optB88-vdW and RPBE are single points on those structures. optB88-vdW is close kin to rev-vdW-DF2, so their agreement shows little, and RPBE has no dispersion, so it binds large fragments too weakly. A star marks what is adsorbed. Each fragment is alone in its cell on a clean face, where a film that grows is crowded and rough. Energies are electronic, with no zero-point energy unless they say so. The slab is Al32Ir32, with its lowest 32 atoms held, in a cell of 1.02 nm² by 25 Å, with a dipole correction. Its k-mesh is 2×2 shifted for structures and 3×3 for energies, which are extrapolated from a Gaussian smearing of 0.2 eV. Each energy had a search for lower electronic states. rev-vdW-DF2's also tested for a magnet, and the other methods have spin only where it found one. Free molecules and solids were relaxed in rev-vdW-DF2 too, in cells and meshes of their own, and each method has one cutoff for them and the slab. Atoms count as bonded within 1.22 times the sum of their covalent radii plus 0.1 Å, and hollows of different stacking aren't told apart. Wavenumbers are with the slab held still, so by the reduced mass the stretch of a bond to one of its atoms is too low, by up to about half where that atom is much the lighter.", "search": "The learned potential PET-MAD relaxed 112 starts, which were made by docking it at random sites. It then tried 96 changes to the lowest. Another learned potential relaxed 144 more starts. DFT relaxed 5 of the proposed structures.", "known_errors": ["Against 9 binding energies of H, O and small molecules on Ru, Rh and Ir, derived from measurements, the mean absolute error was 0.33 eV (29% of the mean size) in rev-vdW-DF2, 0.49 (43%) in r²SCAN+rVV10, 0.33 (29%) in optB88-vdW and 0.29 (25%) in RPBE. In rev-vdW-DF2, all of them were too strong. RPBE's error is mostly that of NH₃ and two alkanes, which it binds too weakly or not at all. In rev-vdW-DF2, 7 differences between them of over 0.2 eV (0.61 on average) were 25% off, and 100% had the right sign. So rev-vdW-DF2 missed our pass mark (0.2 eV and 25%, with differences under 50% off and 85% right in sign). Trends between faces are barely tested. No measured case had a halogen, a precursor or a large ligand, or was on Mo or a compound.", "In all 26 whole reactions that were checked against tabulated enthalpies (of metal halides, carbonyls and RuO₄), all four methods put the way from the gaseous precursor to the film too far uphill, by a mean 1.6 to 1.9 eV a molecule (47% to 57% of the mean size). Their spread doesn't show this error, and how it's shared among the steps is unknown.", "A random 75 early fragments were searched again, about three times as hard and from another seed. In rev-vdW-DF2 that found a state over 0.1 eV lower (3% of a mean formation energy) in 6 of them, by at most 0.8 eV. The larger ones among them had had about 50 to 65 starts on PET-MAD, where later ones have 112."], "first_starts_that_became_something_else_on_PET-MAD": {"Al(C2H5)* + C2H5*": 2}, "formation_energy_eV": {"reaction": "Al(solid) + 4 CH4(g) → Al(C2H5)2* + 3 H2(g)", "rev-vdW-DF2": 0.85, "r²SCAN+rVV10": 0.84, "optB88-vdW": 0.76, "RPBE": 2.18, "range": "1.42 eV, 123% of their mean size (0.09 eV without RPBE)", "signs": "agree"}, "in_rev-vdW-DF2": {"bonded": "Al to 2 Al and 2 Ir; C to 1 Ir", "bonds_to_the_slab_Å": {"Al1–Ir(s)": [2.4, 2.57], "Al1–Al(s)": [2.8, 3.15], "C9–Ir(s)": [2.25]}, "own_bonds_Å": {"Al1–C2": 1.97, "C2–C5": 1.54, "Al1–C9": 2.38, "Al1–H10": 2.02, "C9–C12": 1.53}, "bader_charge_e": 0.94, "bader_charges_e": {"Al1": 2.01, "C2": -0.66, "C5": 0.03, "C9": -0.28, "C12": 0.03}, "work_function_eV": {"clean": 5.22, "with_it": 4.49}, "d_band_centre_of_the_bonded_atoms_when_clean_eV": -1.69, "largest_move_of_a_slab_atom_Å": 0.29, "wavenumbers_cm-1": "33 56 71 90 109 139 169 222 230 251 270 286 294 402 581 612 669 901 932 934 951 982 1007 1162 1189 1203 1213 1352 1365 1389 1422 1434 1447 1451 1460 2662 2840 2909 2916 2918 2960 2970 2978 2985 2998", "poses_and_their_eV_above_it_on_the_structures_mesh": [["Al to 2 Al and 2 Ir; C to 1 Ir", 0.0], ["Al to 2 Al and 2 Ir", 0.08]], "structure_Å": "Al1 0.00 0.00 1.86; C2 0.73 -0.07 3.69; H3 0.63 -1.10 4.09; H4 0.10 0.56 4.34; C5 2.20 0.39 3.75; H6 2.86 -0.26 3.16; H7 2.32 1.41 3.36; H8 2.58 0.39 4.79; C9 -2.04 -1.19 2.12; H10 -1.79 -0.29 2.75; H11 -3.13 -0.99 2.07; C12 -1.83 -2.44 2.98; H13 -2.22 -2.29 4.01; H14 -0.77 -2.73 3.06; H15 -2.37 -3.29 2.53; Al(s) -2.14 1.22 -0.10; Al(s) 1.44 -1.35 -0.13; Ir(s) -1.22 -1.33 0.04; Ir(s) 0.49 1.17 -0.17"}, "run_times": ["a search for a fragment's poses with the learned potential PET-MAD (79 atoms): 457 s on 16 vCPUs (AMD EPYC).", "relaxations with a learned potential, and not DFT (79 atoms): 27 s on one shared H100.", "rev-vdW-DF2 relaxation of a slab, 6 runs (64 to 79 atoms): 18 to 306 s each on 16 vCPUs (AMD EPYC, Intel Xeon).", "rev-vdW-DF2 single point on a slab, with a search for lower electronic states, 4 runs (64 to 79 atoms): 13 to 251 s each on 16 vCPUs (AMD EPYC).", "r²SCAN+rVV10 single point on a slab, with a search for lower electronic states, 2 runs (64 to 79 atoms): 79 to 155 s each on 16 vCPUs (AMD EPYC, Intel Xeon).", "optB88-vdW single point on a slab, with a search for lower electronic states, 2 runs (64 to 79 atoms): 30 to 91 s each on 16 vCPUs (AMD EPYC, Intel Xeon).", "RPBE single point on a slab, with a search for lower electronic states, 2 runs (64 to 79 atoms): 19 to 74 s each on 16 vCPUs (AMD EPYC, Intel Xeon).", "rev-vdW-DF2 force constants of an adsorbate by finite differences in the DFT code, 3 runs (79 atoms): 317 to 650 s each on 16 vCPUs (AMD EPYC, Intel Xeon)."]}